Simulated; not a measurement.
{"formula": "Sc6SbSe3", "space_group": "P2_1/m", "property": "relaxed structure and formation energy", "method": {"name": "r²SCAN", "program": "dft", "known_error": "On compounds other than oxides and halides in our tests, it missed measured formation enthalpies by 0.06 eV per atom and volumes by 1.6% on average. Its competing phases and elements may have used any of our builds. Put on one zero, their energies agreed within 0.13 meV per atom in nine of ten, but about one magnetic run in fifty ended in another state."}, "notes": ["A learned potential took the relaxation's first steps, and DFT finished it. No distortion of lower symmetry was looked for, except any that an order of spins or orbitals brings, so the crystal may be unstable against one.", "The values with spin–orbit coupling rest on a further run, with no atom moved. All the others leave it out.", "The hull is built from a list of measured and predicted phases of these elements, in the same method. Most of those were relaxed by a learned potential and then loosely by DFT, which in a few left the potential's cell as it was.", "In our tests the cohesive energies of 22 transition metals missed by 0.4 eV per atom on average, and a compound carries its elements' errors in proportion.", "The states at the Fermi level are averaged over about 0.1 eV.", "A label such as Sc1 counts that element's sites, in the structure's order.", "The formation energy is relative to hcp Sc (ferromagnetic in r²SCAN, unlike the real metal; the moments lower that metal by about 40 meV per Sc atom), rhombohedral Sb and trigonal Se.", "Our list of phases has no other structure of this formula, so none was compared."], "values": {"formation_energy_eV_per_atom": -1.277, "energy_above_hull_meV_per_atom": 94, "cohesive_energy_eV_per_atom": 4.71, "band_gap_eV": 0.0, "states_at_fermi_level_per_eV_per_atom": 0.61, "unenhanced_sommerfeld_coefficient_mJ_per_K2_per_mol_of_atoms": 1.44, "density_g_per_cm3": 4.66, "volume_Å3_per_atom": 22.37, "magnetic_order": "none", "formation_energy_with_spin_orbit_eV_per_atom": -1.276, "band_gap_with_spin_orbit_eV": 0.0, "states_at_fermi_level_with_spin_orbit_per_eV_per_atom": 0.61, "dimensions_of_bonding": 3, "is_polar": false, "nearest_neighbours_Å": {"Sc–Se": 2.59, "Sc–Sb": 2.91}, "neighbours": {"Sc1": "3 Se (2 at 2.61 and 1 at 2.76 Å) and 4 Sc (2 at 3.33, 1 at 3.52 and 1 at 3.58 Å)", "Sc2": "4 Se (1 at 2.68, 2 at 2.72 and 1 at 2.77 Å), 4 Sc (2 at 3.31 and 2 at 3.56 Å) and 1 Sb at 3.47 Å", "Sc3": "2 Se at 2.65 Å (93° apart), 3 Sb (2 at 2.92 and 1 at 3.06 Å) and 7 Sc at 3.28 to 3.59 Å", "Sc4": "3 Se (1 at 2.69 and 2 at 2.71 Å), 2 Sb at 2.92 Å and 7 Sc at 3.47 to 3.60 Å", "Sc5": "3 Se (1 at 2.63 and 2 at 2.71 Å), 1 Sb at 3.21 Å and 5 Sc (2 at 3.47, 2 at 3.51 and 1 at 3.52 Å)", "Sc6": "3 Se (1 at 2.59 and 2 at 2.72 Å), 2 Sb at 2.91 Å and 5 Sc (2 at 3.31, 1 at 3.58 and 2 at 3.59 Å)", "Sb": "9 Sc at 2.91 to 3.47 Å", "Se1": "6 Sc (4 at 2.72, 1 at 2.76 and 1 at 2.77 Å) [SeSc₆ octahedron, angles 74 to 112°]", "Se2": "6 Sc (1 at 2.68, 1 at 2.69 and 4 at 2.71 Å) [SeSc₆ octahedron, angles 80 to 113°]", "Se3": "6 Sc at 2.59 to 2.65 Å [SeSc₆ octahedron, angles 84 to 98°]"}, "shortest_distances_of_other_pairs_Å": {"Sb–Sb": 3.85}, "lowest_mixture_of_other_formulas": [{"formula": "ScSe", "space_group": "P6_3/mmc", "share_of_atoms": 0.6, "formation_energy_eV_per_atom": -1.836, "structure_is_by_analogy": true}, {"formula": "Sc2Sb", "space_group": "P4/nmm", "share_of_atoms": 0.3, "formation_energy_eV_per_atom": -0.899, "structure_is_from": "the Materials Project"}, {"formula": "Sc", "share_of_atoms": 0.1}], "energy_above_that_mixture_meV_per_atom": 94}, "structure": {"cell": {"a": 11.295, "b": 3.846, "c": 11.436, "beta": 115.77}, "sites": [["Sc", "2e", 0.0518, 0.25, 0.4128], ["Sc", "2e", 0.138, 0.25, 0.9875], ["Sc", "2e", 0.4022, 0.25, 0.5351], ["Sc", "2e", 0.5685, 0.25, 0.9113], ["Sc", "2e", 0.7057, 0.25, 0.2728], ["Sc", "2e", 0.7813, 0.25, 0.753], ["Sb", "2e", 0.4231, 0.25, 0.2772], ["Se", "2e", 0.029, 0.25, 0.1622], ["Se", "2e", 0.3274, 0.25, 0.9054], ["Se", "2e", 0.7754, 0.25, 0.524]], "relaxed_in": "r²SCAN", "before_relaxation": {"source": "a calculated one from the Alexandria database", "space_group": "P2_1/m", "cell": {"a": 11.249, "b": 3.861, "c": 11.489, "beta": 115.91}, "sites": [["Sc", "2e", 0.0478, 0.25, 0.41], ["Sc", "2e", 0.1385, 0.25, 0.9918], ["Sc", "2e", 0.4026, 0.25, 0.5353], ["Sc", "2e", 0.5698, 0.25, 0.9133], ["Sc", "2e", 0.7034, 0.25, 0.2704], ["Sc", "2e", 0.7838, 0.25, 0.7513], ["Sb", "2e", 0.4214, 0.25, 0.2747], ["Se", "2e", 0.0254, 0.25, 0.1623], ["Se", "2e", 0.3261, 0.25, 0.9042], ["Se", "2e", 0.7768, 0.25, 0.5216]]}}, "notes_on_the_results": {"notes": ["Through its 2 to 4 Se, each Sc shares edges with 1 to 3 Sc, and corners with 8 to 14 Sc (Sc–Se–Sc 74 to 178°). That count leaves out Sb.", "The ScSe in the mixture lies 33 meV per atom below a measured form, which is in space group Fm-3m (COD 1537916).", "No lower state came from starting with parallel or opposed spins. The first, coarse run had moments, which died in the relaxation."]}, "run_times": {"relaxation_and_ground_state": ["The learned potential PET-MAD, first guess at the structure, which DFT may not use (20 atoms): 16 s on 4 vCPUs (AMD EPYC).", "r²SCAN single point, 14 runs (20 atoms): from 36 s to 3.7 min (both of those: 84 k-points, spin-polarised, light settings) on 4 vCPUs, summing to 26 min.", "r²SCAN relaxation (20 atoms, 100 k-points, spin-polarised, 6 steps): 58 s on 16 vCPUs (AMD EPYC).", "r²SCAN relaxation (20 atoms, 100 k-points, spin-polarised, 6 steps): 6 s on one H100 GPU.", "r²SCAN single point with band energies (20 atoms, 96 k-points, bands at 165 k-points): 2.5 min on 4 vCPUs (Intel Xeon Platinum 8488C).", "r²SCAN single point with density of states (20 atoms, 48 k-points, 384-point k-mesh for the density of states): 86 s on 4 vCPUs (Intel Xeon Platinum 8259CL).", "r²SCAN+SOC single point with density of states (20 atoms, 48 k-points, 384-point k-mesh for the density of states): 2.6 min on 16 vCPUs (Intel Xeon).", "Together these used 2.9 vCPU-hours and 6 s of an H100."]}}